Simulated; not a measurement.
{"reaction": "WCl2(NH2)4 → WCl(NH2)4 + Cl", "what": "Loss of Cl from tetraamidodichlorotungsten as a radical, in the gas", "ligands": {"NH2": "amido"}, "about": "Each species is calculated as one uncharged molecule in vacuum, in its lowest form found, whatever its form in a real solid, liquid or vapour. Molecules are chosen to fill series, and some have never been made.", "series": ["Loss of Cl from WCl2Z4 as a radical, in the gas", "Loss of Cl from WClₙ(NH2)₆₋ₙ as a radical, in the gas"], "method": {"program": "The DFT code, in Gaussian basis sets, with all electrons and scalar relativity (X2C).", "structures": "Shapes, conformers and spins were searched with the learned potential OrbMol-v2. The lowest few of each spin were then relaxed in PBE0-D3(BJ), which also gave the harmonic vibrations. That used x2c-TZVPPall on C and H, and the energies' basis on other atoms.", "energies": "Single points on those structures, each with a search for lower electronic states, in x2c-TZVPPall (quadruple zeta from K on) with added diffuse functions, and with no counterpoise correction. Open shells are unrestricted, and so is a singlet where that lowers it. Each species has the spin that is lowest in ωB97M-V, which is the main method. ωB97M(2) is a double hybrid. Its second-order term can fail badly for a partly filled d shell, above all in the first row.", "CCSD(T)": "On restricted Hartree–Fock orbitals, in x2c-TZVPPall, plus MP2's change on going to x2c-QZVPPall with added diffuse functions. Hf to Hg instead have cc-pwCVTZ-PP and cc-pwCVQZ-PP, with core potentials. The valence is correlated, with any shells just under it, and the rest is frozen. It isn't extrapolated to a complete basis.", "thermal_terms": "An ideal gas at 1 bar, of rigid rotors with PBE0-D3(BJ)'s unscaled harmonic vibrations. The entropy of modes under about 100 cm⁻¹ is damped by Grimme's formula. Only one conformer counts, so entropies and free energies of floppy molecules are rough. All the methods share these terms, and the spin–orbit shift.", "charges_and_bond_orders": "Intrinsic charges and spin populations come from the DFT code's own form of intrinsic atomic orbitals, and bond orders are Wiberg–Mayer indices in similar orbitals.", "spin_orbit_coupling": "Its shift is that of self-consistent two-component PBE0, in a triple-zeta basis with spin–orbit core potentials on heavy atoms. A light degenerate radical has its first-order lowering instead, and a free F, Cl or Br atom has its hydride's shift plus that lowering (an atom's from the DFT code's built-in PBE atom)."}, "check_against_measurements": "On 30 measured transition metals' bond enthalpies (nearly all to F, Cl or methyl, and none of them to Zr or Hf), ωB97M-V is off by a mean of 18 kJ/mol (4.8%), and passes the marks that were set beforehand. Its changes between like molecules are 23% off, and 47 of the 49 clear ones have the right sign. The other methods' mean errors are PBE0-D3(BJ) 3.7%, r²SCAN-D4 6.2%, ωB97M(2) 5.3%, CCSD(T) 3.8% on 25. CCSD(T)'s leaves out 1 case with a free Cu atom or opposed spins, withheld by a rule made after this check showed that such values can be far off.", "check_of_the_search": "Of 139 random reactions that were searched again, with 2.5 times the effort and other random starts, 0 of 263 species and 2 of 32 saddles came out over 4 kJ/mol lower. The largest fall in a barrier was 41 kJ/mol (13%). The reaction enthalpies moved by a mean of 0.1 kJ/mol (0.04%). That leaves out 1 whose repeat hadn't ended.", "products_less_reactants": {"enthalpy_at_298_K_kJ_per_mol": {"ωB97M-V": 221.6, "PBE0-D3(BJ)": 241.1, "r²SCAN-D4": 264.0, "ωB97M(2)": 245.1, "CCSD(T)": 240.4}, "agreement": "The 5 values agree on its sign. They span 42 kJ/mol, or 19% of ωB97M-V's.", "its_parts_kJ_per_mol": {"ωB97M-V electronic energy": 233.6, "spin–orbit shift": -5.0, "PBE0-D3(BJ) zero-point energy": -11.7, "heating to 298 K": 4.7}, "PBE0-D3(BJ)_entropy_at_298_K_J_per_mol_K": 151, "ωB97M-V_Gibbs_energy_at_1_bar_kJ_per_mol": {"298 K": 177, "500 K": 146, "700 K": 115}, "D3(BJ)_dispersion's_part_of_PBE0's_value_kJ_per_mol": 11.6}, "the_broken_bond_in_PBE0-D3(BJ)": {"ligand": "Cl", "distances_Å": {"W–Cl": 2.405}, "bond_order": 0.65, "relaxed_force_constant_N_per_m": 135, "ligand's_intrinsic_charge_e": -0.46, "ligand's_Bader_charge_e": -0.62, "electronic_energy_to_part_the_unrelaxed_fragments_kJ_per_mol": 394, "their_relaxation_afterwards_kJ_per_mol": {"the rest": -141, "the ligand": 0}}, "ceilings_on_the_rate": {"method": "A rough ceiling, as no path was searched: the equilibrium constant, times the rate at which the two products would rejoin if every collision of hard spheres 5 Å across did so, and at most kT/h. A barrier to rejoining, a change of spin or the need to line up makes the real rate lower, perhaps by powers of ten. It's the forward rate alone, in the high-pressure limit, so a small molecule at a reactor's pressure can be far slower, and a surface far faster. The rates aren't checked against measurements, and an error of 10 kJ/mol changes one 8-fold at 300 °C. The methods share their entropies, whose error can be tenfold too, and isn't in the spread.", "200 °C": {"log10_of_the_rate_per_s": {"ωB97M-V": -6.7, "PBE0-D3(BJ)": -8.9, "r²SCAN-D4": -11.4, "ωB97M(2)": -9.3, "CCSD(T)": -8.8}, "spread_across_methods_in_powers_of_ten": 4.7, "in_ωB97M-V": {"set_by": "the products' parting", "ΔH_kJ_per_mol": 223, "log10_of_the_prefactor_of_exp(−ΔH/RT)_per_s": 17.9}}, "300 °C": {"log10_of_the_rate_per_s": {"ωB97M-V": -2.5, "PBE0-D3(BJ)": -4.2, "r²SCAN-D4": -6.3, "ωB97M(2)": -4.6, "CCSD(T)": -4.2}, "spread_across_methods_in_powers_of_ten": 3.9, "in_ωB97M-V": {"set_by": "the products' parting", "ΔH_kJ_per_mol": 223, "log10_of_the_prefactor_of_exp(−ΔH/RT)_per_s": 17.9}}, "400 °C": {"log10_of_the_rate_per_s": {"ωB97M-V": 0.5, "PBE0-D3(BJ)": -1.0, "r²SCAN-D4": -2.8, "ωB97M(2)": -1.3, "CCSD(T)": -0.9}, "spread_across_methods_in_powers_of_ten": 3.3, "in_ωB97M-V": {"set_by": "the products' parting", "ΔH_kJ_per_mol": 223, "log10_of_the_prefactor_of_exp(−ΔH/RT)_per_s": 17.8}}}, "species": [{"species": "WCl2(NH2)4", "name": "tetraamidodichlorotungsten", "formula": "H8Cl2N4W", "spin": "singlet", "starts_relaxed": {"by the learned potential": 32, "by DFT, until clearly higher": 4}, "in_PBE0-D3(BJ)": {"bonds_to_the_centre": [{"ligand": "Cl", "count": 1, "distances_Å": {"W–Cl": 2.405}, "bond_order": 0.65, "relaxed_force_constant_N_per_m": 135, "ligand's_intrinsic_charge_e": -0.46}, {"ligand": "Cl", "count": 1, "distances_Å": {"W–Cl": 2.358}, "bond_order": 0.71, "relaxed_force_constant_N_per_m": 169, "ligand's_intrinsic_charge_e": -0.42}, {"ligand": "NH2", "count": 2, "distances_Å": {"W–N": 1.952}, "bond_order": 1.01, "relaxed_force_constant_N_per_m": 373, "ligand's_intrinsic_charge_e": -0.22}, {"ligand": "NH2", "count": 1, "distances_Å": {"W–N": 1.935}, "bond_order": 1.14, "relaxed_force_constant_N_per_m": 393, "ligand's_intrinsic_charge_e": -0.14}, {"ligand": "NH2", "count": 1, "distances_Å": {"W–N": 1.976}, "bond_order": 0.98, "relaxed_force_constant_N_per_m": 311, "ligand's_intrinsic_charge_e": -0.24}], "angles_degrees": {"Cl–W–Cl": [89], "Cl–W–N": [78, 81, 86, 87, 103, 108, 161], "N–W–N": [80, 89, 90, 108, 159]}, "centre's_charge_e": {"intrinsic": 1.65, "Bader": 2.79}, "dipole_moment_D": 5.88, "highest_filled_level_eV": -7.03, "orbital_gap_eV": 4.31, "zero_point_energy_kJ_per_mol": 285.9, "entropy_at_298_K_J_per_mol_K": 434, "strongest_harmonic_infrared_bands_[cm⁻¹,km/mol]": [[552, 172], [564, 100], [672, 109], [1539, 135], [3584, 99]], "atoms_Å": "W 0.000 0.000 0.000; Cl 2.315 -0.403 -0.514; Cl 0.449 2.313 0.073; N -1.832 0.667 -0.111; H -2.058 1.633 -0.280; H -2.646 0.076 -0.057; N -0.658 -1.752 0.488; H -0.859 -2.022 1.439; H -0.915 -2.462 -0.179; N 0.539 -0.038 1.901; H 0.996 -0.823 2.339; H 0.839 0.823 2.335; N -0.091 -0.522 -1.875; H -0.948 -0.505 -2.408; H 0.673 -0.950 -2.375"}}, {"species": "WCl(NH2)4", "name": "tetraamidochlorotungsten", "formula": "H8ClN4W", "spin": "doublet", "⟨S²⟩_in_ωB97M-V": 0.756, "starts_relaxed": {"by the learned potential": 32, "by DFT, until clearly higher": 2}, "in_PBE0-D3(BJ)": {"bonds_to_the_centre": [{"ligand": "Cl", "count": 1, "distances_Å": {"W–Cl": 2.394}, "bond_order": 0.64, "relaxed_force_constant_N_per_m": 152, "ligand's_intrinsic_charge_e": -0.51}, {"ligand": "NH2", "count": 4, "distances_Å": {"W–N": 1.94}, "bond_order": 0.99, "relaxed_force_constant_N_per_m": 391, "ligand's_intrinsic_charge_e": -0.31}], "angles_degrees": {"Cl–W–N": [87, 88, 177], "N–W–N": [89, 95, 119, 120]}, "centre's_charge_e": {"intrinsic": 1.6, "Bader": 2.56}, "centre's_intrinsic_spin_population": 0.98, "dipole_moment_D": 4.67, "highest_filled_level_eV": -5.69, "orbital_gap_eV": 3.58, "zero_point_energy_kJ_per_mol": 274.2, "entropy_at_298_K_J_per_mol_K": 419, "strongest_harmonic_infrared_bands_[cm⁻¹,km/mol]": [[477, 253], [488, 112], [683, 106], [720, 120], [1534, 106]], "atoms_Å": "W 0.000 0.000 0.000; Cl 2.247 0.425 0.710; N 0.250 -1.849 0.530; H 1.119 -2.179 0.923; H -0.430 -2.593 0.462; N -1.800 -0.442 -0.544; H -2.217 -1.363 -0.476; H -2.472 0.204 -0.939; N 0.553 0.596 -1.764; H 1.466 0.990 -1.931; H 0.068 0.376 -2.618; N -0.554 1.327 1.306; H -1.484 1.400 1.685; H 0.114 1.883 1.816"}}, {"species": "Cl", "name": "chlorine atom", "formula": "Cl", "smiles": "[Cl]", "spin": "doublet", "⟨S²⟩_in_ωB97M-V": 0.752}], "run_times": ["search over shapes, conformers and spins, with the learned potential OrbMol-v2, 2 runs (14 to 15 atoms): 133 to 167 s each on 4 vCPUs (AMD EPYC).", "PBE0-D3(BJ) relaxations and vibrations, in the DFT code, 2 runs (14 to 15 atoms): 782 to 1,383 s each on 8 vCPUs (AMD EPYC).", "single points in four functionals, with PBE0's charges and bond orders, in the DFT code, 2 runs (14 to 15 atoms): 190 to 218 s each on 8 vCPUs (AMD EPYC).", "PBE0-D3(BJ) relaxations and vibrations, in the DFT code (1 atoms): 5 s on 4 vCPUs (Intel Xeon).", "single points in four functionals, with PBE0's charges and bond orders, in the DFT code (1 atoms): 7 s on 4 vCPUs (Intel Xeon).", "PBE0 single points without and with spin–orbit coupling, in the DFT code (15 atoms): 18 s on 8 vCPUs (AMD EPYC).", "CCSD(T) in a triple-zeta basis, and MP2 in a quadruple-zeta one, in the DFT code (15 atoms): 378 s on 16 vCPUs (AMD EPYC).", "PBE0 single points without and with spin–orbit coupling, in the DFT code, 2 runs (2 to 14 atoms): 3 to 103 s each on 4 vCPUs (AMD EPYC).", "CCSD(T) in a triple-zeta basis, and MP2 in a quadruple-zeta one, in the DFT code, in which at least one calculation stopped for want of memory (14 atoms): 124 s on 16 vCPUs (AMD EPYC).", "CCSD(T) in a triple-zeta basis, and MP2 in a quadruple-zeta one, in the DFT code (14 atoms): 764 s on 32 vCPUs (AMD EPYC).", "CCSD(T) in a triple-zeta basis, and MP2 in a quadruple-zeta one, in the DFT code (1 atoms): 4 s on 4 vCPUs (AMD EPYC).", "PBE0-D3(BJ) single points of the two unrelaxed fragments, in the DFT code (14 atoms): 30 s on 4 vCPUs (AMD EPYC)."]}